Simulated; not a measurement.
{"material": "amorphous SiO₂/largely crystalline HfO₂ with an oxide layer of 50% B and 50% Ca", "family": "dipole layers between amorphous silica and largely crystalline hafnia", "design": {"dopant": "Ca", "codopant": "B", "share": 50}, "added_cations_1e14_per_cm2": {"B": 3.63, "Ca": 3.63}, "method": "Learned potentials made this structure. NEP89 quenched the two films, and PET-MAD relaxed them, and then, with every mass set to 25 u, melted the middle of the stack at 5000 K, held it at 3200 K for 4.5 ps, cooled it to 1400 K in 9 ps and then to 100 K, and relaxed it. r²SCAN at 500 eV (PAW, Γ point, dipole correction) then relaxed it for up to 12 steps, towards 0.12 eV/Å. Atoms tagged 0 stayed where the potentials put them, and those tagged 2 moved as one body. The undoped stacks' and crystalline oxides' values were calculated beforehand in the DFT code, with the same PAW files. A threshold shift is the vacuum step of a blank, which is the same stack with a layer of HfO₂, less this stack's.", "check_against_measurements": "This method missed its check: for six elements, differences between mean shifts were 0.32 V off, where 0.25 was allowed and predicting no change gives 0.44. That supports a large change's direction, and not its size. The other quantities are unchecked. No measured shift was compared for B. No measured shift was compared for Ca.", "limits": "There is no silicon channel, gate metal or fixed charge, and the layer was put at the interface by hand. The potentials have no explicit long-range electrostatics. PET-MAD's energies favour large dipoles more than r²SCAN's do, so it probably exaggerates differences between layers. The slab's free faces can set its gap. The melt's height is fixed by an assumed volume for each oxide, which the added thickness mostly repeats.", "note": "This is one small glass. Its step scatters from glass to glass by 0.6 to 1.2 V, depending on the layer, so only the mean of many is a prediction. A state's shares are as the DFT code divides it among the atoms, and another division would give other shares.", "zero_of_the_shifts": "The blank only adds HfO₂ to HfO₂, which should shift nothing, yet its vacuum step lies 0.26 ± 0.05 V from that of the stack with no layer, for an unknown cause. So the zero of these shifts is unsure by about that much, and those from the blank were mostly more negative than the measured ones.", "threshold_shift_of_all_cells_V": {"mean": -0.657, "standard_error": 0.076, "cells": 128, "mean_from_the_stack_with_no_layer": -0.392}, "r2SCAN": {"vacuum_step_hafnia_less_silica_eV": -1.76, "slab_gap_eV": 3.762, "highest_filled_state_shares": {"O": 0.93, "Si": 0.01, "Hf": 0.01, "B": 0.04, "Ca": 0.02}, "lowest_empty_state_shares": {"O": 0.39, "Si": 0.0, "Hf": 0.61, "B": 0.01, "Ca": 0.0}, "threshold_shift_V": 0.08, "largest_force_left_eV_per_angstrom": 0.702, "dopants": {"B": {"effective_coordination_number": 3.04, "oxygen_bond_angstrom": 1.397, "share_of_its_oxygens_on_Si": 0.31, "share_of_its_oxygens_on_Hf": 0.62}, "Ca": {"effective_coordination_number": 5.2, "oxygen_bond_angstrom": 2.344, "share_of_its_oxygens_on_Si": 0.63, "share_of_its_oxygens_on_Hf": 0.47}}, "Si_O_Si_bridges": 42, "oxygens_on_one_Si": 12, "O_O_bonds": 0}, "structure_from_the_learned_potentials": {"cell_angstrom": [10.5, 10.5, 29.0], "elements": "O O Si O O Si O Si Si O O O Si O O O O O O O O O O Si O O O O O Si Si O Si Si O O O O Si O O O O Si Si O Si Si Si O O Si Si O Si O O O Si O O O Si O Si O O Si O O O Si O O Hf O O O Hf O Hf O O O O O O Hf O O Hf O O O O O Hf O Hf O Hf O Hf O Hf Hf O Hf Hf Hf O Hf O O Hf O O Hf O Hf O Hf O O O O O O O O Hf Hf O Hf O O O O Hf O Hf O O O B B O Ca Ca Ca O Ca O B O B O O O O O O", "tags": "101110010000011110111100011001100101111000100010100000101101001000011010121221211211122112111121122211222212222121212122112212211112111222211212111111111111111111", "positions_angstrom": [[6.578, 7.189, 11.417], [4.267, 9.809, 8.964], [2.595, 0.789, 12.317], [0.666, 7.404, 14.357], [2.03, 9.75, 12.626], [1.011, 0.326, 6.916], [6.202, 9.382, 7.043], [8.599, 1.472, 13.129], [4.406, 6.244, 7.385], [1.91, 1.123, 5.815], [3.037, 5.492, 7.776], [6.726, 3.792, 5.356], [10.164, 8.204, 6.804], [1.096, 6.328, 10.136], [2.017, 7.202, 12.432], [4.828, 10.086, 15.6], [8.605, 4.132, 11.248], [7.624, 4.59, 7.774], [2.306, 8.748, 10.285], [9.788, 0.411, 13.233], [2.415, 5.673, 14.156], [2.87, 0.753, 10.678], [8.337, 10.475, 8.034], [10.288, 6.881, 9.345], [7.386, 8.302, 9.082], [1.782, 3.942, 9.514], [8.063, 9.257, 11.618], [5.408, 3.419, 7.637], [9.9, 5.67, 8.339], [4.116, 0.841, 14.817], [5.504, 7.438, 12.63], [10.489, 1.35, 7.622], [3.357, 1.663, 6.342], [1.561, 4.906, 10.824], [8.288, 2.269, 6.702], [0.454, 4.582, 11.983], [5.081, 2.118, 15.217], [1.778, 1.92, 12.986], [7.774, 8.024, 10.655], [9.252, 4.658, 5.852], [2.946, 2.609, 7.623], [0.332, 9.541, 6.19], [7.395, 1.052, 14.092], [2.288, 4.052, 7.951], [7.985, 3.82, 6.383], [8.599, 2.178, 9.338], [7.848, 2.896, 10.567], [4.647, 9.438, 7.422], [2.774, 10.099, 9.51], [0.233, 6.815, 6.169], [1.908, 10.267, 8.141], [6.268, 4.406, 8.627], [8.918, 1.454, 7.94], [4.84, 5.424, 6.019], [9.47, 4.342, 12.607], [10.433, 8.205, 8.418], [8.88, 5.473, 13.589], [6.476, 3.607, 10.012], [7.622, 9.087, 7.697], [9.189, 7.167, 10.528], [4.16, 0.255, 6.569], [5.475, 5.844, 8.594], [2.728, 8.486, 11.835], [4.175, 7.852, 7.175], [10.364, 5.351, 6.807], [8.543, 8.26, 6.644], [1.026, 4.237, 6.95], [3.548, 5.068, 13.139], [2.822, 1.012, 15.805], [4.233, 2.712, 5.425], [7.717, 1.729, 11.701], [5.255, 3.833, 6.041], [9.385, 1.064, 16.38], [6.666, 0.792, 23.584], [6.412, 2.501, 19.349], [6.669, 4.291, 23.594], [1.414, 0.789, 23.585], [0.377, 0.788, 19.983], [2.71, 9.532, 23.216], [8.331, 9.868, 19.041], [4.535, 4.678, 18.271], [9.436, 2.539, 21.825], [5.478, 0.777, 20.07], [0.412, 2.629, 18.061], [6.078, 3.614, 17.682], [9.107, 7.791, 23.637], [6.714, 6.038, 21.632], [9.38, 4.113, 18.472], [5.258, 4.206, 20.015], [6.71, 9.541, 21.627], [1.286, 6.106, 19.551], [10.211, 6.042, 18.303], [2.616, 0.53, 18.935], [5.152, 7.952, 19.934], [6.715, 2.548, 21.63], [7.819, 7.181, 19.7], [7.891, 5.508, 15.371], [1.462, 6.035, 21.632], [2.712, 2.535, 23.218], [6.666, 7.792, 23.586], [6.362, 9.559, 19.266], [6.949, 8.564, 17.476], [7.962, 9.538, 23.211], [4.182, 9.534, 21.825], [0.048, 0.789, 22.111], [7.963, 2.537, 23.215], [6.092, 0.918, 17.826], [7.963, 6.038, 23.218], [2.711, 6.033, 23.22], [0.048, 7.788, 22.112], [3.856, 7.785, 23.643], [4.076, 0.715, 17.534], [3.86, 4.284, 23.644], [9.367, 2.922, 13.471], [5.296, 7.786, 22.115], [0.208, 7.836, 20.044], [4.185, 6.036, 21.832], [9.612, 0.753, 18.24], [1.414, 7.785, 23.588], [0.051, 4.289, 22.115], [3.665, 2.641, 18.219], [1.431, 9.466, 19.521], [9.107, 0.786, 23.636], [9.434, 9.539, 21.819], [4.438, 9.152, 18.042], [3.855, 0.78, 23.638], [1.465, 2.545, 21.631], [8.729, 7.042, 16.376], [8.35, 2.304, 18.899], [0.132, 9.372, 17.974], [5.537, 8.079, 16.247], [5.302, 4.288, 22.119], [2.729, 7.787, 19.264], [1.856, 2.582, 19.382], [4.075, 0.682, 13.186], [4.187, 2.538, 21.831], [1.461, 9.536, 21.629], [9.11, 4.286, 23.638], [5.296, 0.786, 22.113], [6.514, 3.914, 14.714], [9.013, 7.887, 18.106], [1.418, 4.288, 23.593], [0.344, 4.251, 20.043], [9.435, 6.038, 21.828], [7.539, 6.007, 20.287], [4.162, 7.856, 18.841], [6.026, 8.24, 13.941], [7.328, 2.117, 16.088], [10.053, 8.743, 12.914], [6.29, 10.266, 12.688], [8.694, 4.173, 16.619], [0.576, 1.573, 14.822], [4.355, 8.472, 11.975], [1.634, 6.771, 13.765], [4.484, 6.776, 17.876], [5.309, 3.364, 14.553], [4.812, 6.059, 12.992], [2.598, 4.691, 18.98], [4.206, 3.764, 13.844], [7.899, 4.789, 19.811], [2.97, 4.799, 11.64], [6.117, 6.295, 15.848]]}, "structure_after_r2SCAN": {"cell_angstrom": [10.5, 10.5, 29.0], "elements": "O O Si O O Si O Si Si O O O Si O O O O O O O O O O Si O O O O O Si Si O Si Si O O O O Si O O O O Si Si O Si Si Si O O Si Si O Si O O O Si O O O Si O Si O O Si O O O Si O O Hf O O O Hf O Hf O O O O O O Hf O O Hf O O O O O Hf O Hf O Hf O Hf O Hf Hf O Hf Hf Hf O Hf O O Hf O O Hf O Hf O Hf O O O O O O O O Hf Hf O Hf O O O O Hf O Hf O O O B B O Ca Ca Ca O Ca O B O B O O O O O O", "tags": "101110010000011110111100011001100101111000100010100000101101001000011010121221211211122112111121122211222212222121212122112212211112111222211212111111111111111111", "positions_angstrom": [[6.55, 7.086, 11.275], [4.267, 9.809, 8.964], [2.795, 1.251, 12.017], [0.644, 7.755, 14.407], [2.444, 10.261, 12.675], [1.011, 0.326, 6.916], [6.202, 9.382, 7.043], [8.709, 1.591, 13.03], [4.406, 6.244, 7.385], [1.91, 1.123, 5.815], [3.037, 5.492, 7.776], [6.726, 3.792, 5.356], [10.164, 8.204, 6.804], [1.149, 6.44, 10.101], [2.234, 7.612, 12.618], [5.081, 10.221, 14.612], [8.606, 4.233, 11.07], [7.624, 4.59, 7.774], [2.384, 8.977, 10.445], [9.954, 0.604, 13.049], [2.244, 5.917, 14.181], [2.914, 1.029, 10.405], [8.337, 10.475, 8.034], [10.288, 6.881, 9.345], [7.386, 8.302, 9.082], [1.797, 3.988, 9.521], [8.02, 9.193, 11.618], [5.408, 3.419, 7.637], [9.9, 5.67, 8.339], [4.36, 1.149, 14.335], [5.604, 7.515, 12.522], [10.489, 1.35, 7.622], [3.357, 1.663, 6.342], [1.557, 5.004, 10.778], [8.288, 2.269, 6.702], [0.424, 4.741, 11.918], [5.289, 2.42, 14.902], [1.904, 2.377, 12.592], [7.787, 7.966, 10.624], [9.252, 4.658, 5.852], [2.946, 2.609, 7.623], [0.332, 9.541, 6.19], [7.557, 1.058, 14.002], [2.288, 4.052, 7.951], [7.985, 3.82, 6.383], [8.599, 2.178, 9.338], [7.843, 2.946, 10.515], [4.647, 9.438, 7.422], [2.795, 10.205, 9.477], [0.233, 6.815, 6.169], [1.908, 10.267, 8.141], [6.268, 4.406, 8.627], [8.918, 1.454, 7.94], [4.84, 5.424, 6.019], [9.411, 4.542, 12.439], [10.433, 8.205, 8.418], [8.778, 5.766, 13.267], [6.435, 3.589, 10.003], [7.622, 9.087, 7.697], [9.162, 7.095, 10.49], [4.16, 0.255, 6.569], [5.475, 5.844, 8.594], [2.909, 8.878, 11.973], [4.175, 7.852, 7.175], [10.364, 5.351, 6.807], [8.543, 8.26, 6.644], [1.026, 4.237, 6.95], [3.386, 5.364, 13.144], [3.117, 1.303, 15.382], [4.233, 2.712, 5.425], [7.732, 1.806, 11.662], [5.255, 3.833, 6.041], [9.562, 1.793, 15.84], [6.762, 1.699, 22.929], [6.599, 3.428, 18.803], [6.765, 5.198, 22.939], [1.511, 1.697, 22.93], [0.437, 1.648, 19.359], [2.806, 10.439, 22.561], [8.459, 10.63, 18.439], [4.71, 5.555, 17.49], [9.532, 3.446, 21.17], [5.496, 1.745, 19.4], [0.526, 3.528, 17.428], [6.138, 4.219, 17.056], [9.204, 8.698, 22.982], [6.81, 6.945, 20.978], [9.521, 4.962, 17.827], [5.395, 5.125, 19.319], [6.807, 10.448, 20.972], [1.399, 7.028, 18.882], [10.282, 6.92, 17.634], [2.744, 1.52, 18.445], [5.244, 8.856, 19.332], [6.811, 3.455, 20.976], [7.96, 7.964, 19.057], [7.633, 6.172, 14.908], [1.559, 6.943, 20.978], [2.809, 3.442, 22.563], [6.763, 8.7, 22.931], [6.467, 10.452, 18.658], [7.01, 9.273, 17.008], [8.058, 10.445, 22.556], [4.279, 10.441, 21.17], [0.145, 1.696, 21.456], [8.059, 3.444, 22.56], [6.323, 1.584, 17.256], [8.059, 6.945, 22.563], [2.808, 6.94, 22.565], [0.144, 8.695, 21.457], [3.952, 8.692, 22.988], [4.267, 1.701, 17.112], [3.957, 5.191, 22.99], [9.292, 3.139, 13.335], [5.393, 8.693, 21.46], [0.296, 8.736, 19.393], [4.281, 6.943, 21.177], [9.688, 1.558, 17.703], [1.51, 8.692, 22.933], [0.148, 5.196, 21.46], [3.666, 3.611, 17.46], [1.54, 10.39, 18.875], [9.203, 1.693, 22.981], [9.53, 10.447, 21.164], [4.521, 10.083, 17.47], [3.951, 1.687, 22.983], [1.561, 3.452, 20.976], [8.529, 7.827, 15.691], [8.503, 3.151, 18.291], [0.252, 10.205, 17.331], [5.605, 8.622, 15.888], [5.398, 5.195, 21.464], [2.812, 8.748, 18.745], [1.975, 3.589, 18.724], [4.348, 1.36, 12.702], [4.284, 3.445, 21.176], [1.557, 10.443, 20.974], [9.207, 5.194, 22.983], [5.393, 1.693, 21.458], [6.422, 4.414, 14.265], [9.084, 8.697, 17.481], [1.514, 5.195, 22.938], [0.476, 5.174, 19.389], [9.531, 6.945, 21.174], [7.645, 6.817, 19.661], [4.212, 8.817, 18.285], [6.496, 8.044, 13.804], [7.536, 2.769, 15.566], [9.548, 8.925, 13.459], [6.344, 10.452, 12.483], [8.665, 4.974, 16.066], [0.833, 1.86, 14.418], [4.581, 8.759, 12.054], [1.628, 7.137, 13.826], [4.414, 7.723, 17.356], [5.274, 3.739, 14.307], [4.653, 6.35, 13.05], [2.747, 5.646, 18.352], [4.024, 4.074, 13.903], [8.006, 5.576, 19.215], [2.939, 5.061, 11.623], [5.863, 6.551, 15.942]]}, "run_times": ["melt and quench of 2 cells with the learned potential PET-MAD, 64 runs (162 atoms): 2,116 to 6,489 s each on 4 vCPUs (AMD EPYC, Intel Xeon).", "r²SCAN relaxation, 128 runs (162 atoms): 113 to 1,052 s each on 16 vCPUs (AMD EPYC, Intel Xeon).", "HSE06 single point, 4 runs (162 atoms): 430 to 796 s each on 16 vCPUs (AMD EPYC, Intel Xeon)."]}